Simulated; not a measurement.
{"formula": "Hf3Al2", "space_group": "P4_2/mnm", "property": "optical response and colour of a metal", "method": {"name": "r²SCAN", "program": "dft", "known_error": "In our tests on 21 metals, its reflectance near 633 nm missed the measured one by 4 percentage points in the median, but by 19 to 28 in copper, TiN and AuAl₂, and in an earlier test by 38 in VN."}, "notes": ["The spectrum is that of independent particles, without local fields or spin–orbit coupling. The free electrons' damping isn't calculated, but taken as 0.1 eV. The transitions between bands are smeared by 0.1 eV, and their lifetimes, which would smooth peaks and dips, are left out.", "A reflectance is a flat surface's at normal incidence, and the colour is that of its mirror reflection in daylight. They and ε are means over polarisations. The film is free-standing and has that mean ε, and the sunlight is AM1.5G. The sphere is far smaller than the wavelength, and a value for a range is a mean over photon energy. The dip is the lowest clear local minimum from 390 to 750 nm, and its place is only rough.", "The lowest plasmon is taken as the first energy at which ε₁ rises through zero with an ε₂ under 2, or under 5 if that zero is sharp. The strongest peak of energy loss can lie far higher. Over 8 eV ε₁ often grazes zero, so the plasmon can be many eV wide, and another zero could have counted. Its energy hasn't been tested against measurement."], "values": {"unscreened_plasma_energy_of_free_electrons_eV": 2.64, "least_unscreened_plasma_energy_over_polarisations_eV": 2.21, "polarisation_of_plasmon_and_onset": "along c", "lowest_plasmon_eV": 17.07, "interband_onset_eV": null, "reflectance_percent": {"450 nm": 40, "550 nm": 45, "633 nm": 51, "650 nm": 53}, "permittivity_at_633_nm": {"ε1": -0.42, "ε2": 14}, "dip_in_reflectance": {"wavelength_nm": 450, "reflectance_percent": 40}, "interband_ε2": {"0.5 eV": 82, "0.75 eV": 41, "1 eV": 36, "1.25 eV": 23, "1.5 eV": 20, "2 eV": 14, "3 eV": 12, "5 eV": 8.3}, "plasmonic_quality_−ε1/ε2_at_633_nm": 0.03, "colour_CIELAB": {"L*": 73, "a*": 3, "b*": 6, "C*": 6}, "sunlight_absorbed_by_an_opaque_piece_percent": 44, "daylight_through_a_10_nm_film_percent": 34, "width_of_hyperbolic_range_eV": 0.0, "absorption_of_a_small_sphere_in_water_um2_per_um3": {"400 to 700 nm": 18, "700 to 1350 nm": 5.8}, "mean_interband_ε2_from_800_to_2500_nm": 36}, "structure": {"cell": {"a": 7.545, "c": 6.878}, "sites": [["Hf", "4d", 0, 0.5, 0.25], ["Hf", "4f", 0.1545, 0.1545, 0], ["Hf", "4g", 0.2978, 0.7022, 0], ["Al", "8j", 0.3787, 0.3787, 0.2099]], "relaxed_in": "r²SCAN", "starting_structure": "a calculated one from the Materials Project"}, "ground_state": {"method": "r²SCAN", "program": "dft", "energy_above_hull_meV_per_atom": 37, "magnetic_order": "none"}, "notes_on_the_results": {"notes": ["The free electrons' plasma energy is 2.64 eV (2.2 across c and 3.3 along c). The plasmon is given for light polarised along c, where the crystal conducts best. That polarisation's ε₁ first rises through zero at 2.41 eV, but with an ε₂ of 8.9 that is too damped to count as a plasmon. The lowest zero that is sharp, or has little loss, is the plasmon at 17.07 eV.", "For light polarised along c, the ε₂ of the transitions between bands is already over 1 at 0.3 eV, the lowest energy that is looked at, so no onset is given. A clear window, in which it stays under 1 just above the plasmon, is looked for only where the plasmon lies under 5 eV.", "At 633 nm, by axis, ε is 1.8 + 17i across c and −5.0 + 8.7i along c. Depending on the polarisation, it reflects 49% across c and 55% along c, a contrast of 6 points.", "The absorption of a small sphere of it in water has no strong, clear peak between 0.5 and 5 eV, but rises to 51 μm² per μm³ by 5 eV. The sphere's plasmon needs ε₁ near −3.5 and a small ε₂.", "From 3.91 eV to 6.14 eV, ε₁ is negative for one polarisation and positive for another, and that is the widest of several such stretches. But to count as hyperbolic it has to be larger in size than ε₂ in both, and no such range is 0.05 eV wide. Within that stretch it comes nearest at 5.88 eV, where ε is −1.2 + 8.0i across c and 2.4 + 9.5i along c."]}, "run_times": {"this_property": ["r²SCAN single point with independent-particle optics (20 atoms, 144 k-points, 173 empty bands): 64 min on 16 vCPUs (AMD EPYC)."]}}